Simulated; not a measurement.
{"formula": "BaMg2GaSi", "space_group": "I4mm", "property": "electric field gradients and quadrupole couplings", "method": {"name": "r²SCAN", "program": "dft", "known_error": "In our tests on 74 crystals, 83 quadrupole couplings of various elements lay typically 10% from the measured ones, and within 25% four times in five, though small ones can be far off."}, "notes": ["The gradients are for atoms at rest. Vzz is the tensor's principal value of largest size. A coupling is the size of eQVzz/h, for the isotope's tabulated quadrupole moment Q (Stone, IAEA, INDC(NDS)-0833, 2021)."], "caution": "Some of these results are doubtful; see the notes after them.", "values": {"sites": {"Ba": {"Vzz_1e21_V_per_m2": 7.14, "asymmetry": 0.0, "isotope": "137Ba", "quadrupole_coupling_size_MHz": 40.7, "highest_NQR_line_MHz": 20.4}, "Mg": {"Vzz_1e21_V_per_m2": -0.69, "asymmetry": 0.55, "isotope": "25Mg", "quadrupole_coupling_size_MHz": 3.31, "highest_NQR_line_MHz": 0.943}, "Ga": {"Vzz_1e21_V_per_m2": -0.39, "asymmetry": 0.0, "Vzz_axis": "along c (towards a neighbouring Si)", "isotope": "69Ga", "quadrupole_coupling_size_MHz": 1.63, "highest_NQR_line_MHz": 0.815}, "Si": {"Vzz_1e21_V_per_m2": 1.94, "asymmetry": 0.0}}}, "structure": {"cell": {"a": 4.644, "c": 11.496}, "sites": [["Ba", "2a", 0, 0, 0], ["Mg", "4b", 0, 0.5, 0.2453], ["Ga", "2a", 0, 0, 0.3877], ["Si", "2a", 0, 0, 0.6071]], "relaxed_in": "r²SCAN", "starting_structure": "a calculated one from the Open Quantum Materials Database"}, "ground_state": {"method": "r²SCAN", "program": "dft", "energy_above_hull_meV_per_atom": 0, "magnetic_order": "none"}, "notes_on_the_results": {"notes": ["By Löwdin's projections, Ga's p orbital along the axis of Vzz holds 0.92 electrons, and the two across it 1.02 each on average. These counts move charge from anions to cations, so they compare only between sites with like neighbours, and to about 0.03 electron. In our tests an imbalance of under 0.2 electron followed the gradient poorly.", "At Ba, Mg and Si, a coarser mesh of k-points may change the gradient by up to a quarter, or by 0.04 × 10²¹ V/m² where it is small."]}, "run_times": {"this_property": ["r²SCAN single point with electric field gradients, 2 runs (5 atoms): 20 s (1,600 k-points) and 28 s (3,200 k-points) on 4 vCPUs (AMD EPYC).", "r²SCAN single point (5 atoms, 864 k-points): 20 s on 4 vCPUs (AMD EPYC).", "Together these used 4.5 vCPU-minutes."]}}